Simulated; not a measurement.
{"formula": "Gd7Rh3", "space_group": "P6_3mc", "property": "relaxed structure and formation energy", "method": {"name": "r²SCAN", "program": "dft", "known_error": "On alloys and other crystals with few anions or none in our tests, it missed measured formation enthalpies by 0.05 eV per atom and volumes by 1.5% on average. Its competing phases and elements may have used any of our builds. Put on one zero, their energies agreed within 0.13 meV per atom in nine of ten, but about one magnetic run in fifty ended in another state."}, "notes": ["A learned potential took the relaxation's first steps, and DFT finished it. No distortion of lower symmetry was looked for, except any that an order of spins or orbitals brings, so the crystal may be unstable against one.", "The hull is built from a list of measured and predicted phases of these elements, in the same method. Most of those were relaxed by a learned potential and then loosely by DFT, which in a few left the potential's cell as it was.", "In our tests the cohesive energies of 22 transition metals missed by 0.4 eV per atom on average, and a compound carries its elements' errors in proportion.", "The states at the Fermi level are averaged over about 0.1 eV.", "A label such as Gd1 counts that element's sites, in the structure's order.", "The formation energy is relative to ferromagnetic hcp Gd and fcc Rh.", "Our list of phases has no other structure of this formula, so none was compared.", "r²SCAN can choose the wrong magnetic order in a metal."], "structure": {"cell": {"a": 9.865, "c": 6.255}, "sites": [["Gd", "2b", "1/3", "2/3", 0], ["Gd", "6c", 0.1284, 0.8716, 0.2152], ["Gd", "6c", 0.4614, 0.5386, 0.5249], ["Rh", "6c", 0.188, 0.812, 0.7683]], "relaxed_in": "r²SCAN", "before_relaxation": {"source": "a calculated one from the Open Quantum Materials Database", "space_group": "P6_3mc", "cell": {"a": 9.87, "c": 6.219}, "sites": [["Gd", "2b", "1/3", "2/3", 0], ["Gd", "6c", 0.1236, 0.8764, 0.2102], ["Gd", "6c", 0.4592, 0.5408, 0.5149], ["Rh", "6c", 0.1897, 0.8103, 0.7766]]}}, "values": {"formation_energy_eV_per_atom": -0.561, "energy_above_hull_meV_per_atom": 0, "cohesive_energy_eV_per_atom": 5.01, "band_gap_eV": 0.0, "states_at_fermi_level_per_eV_per_atom": 0.78, "unenhanced_sommerfeld_coefficient_mJ_per_K2_per_mol_of_atoms": 1.84, "density_g_per_cm3": 8.88, "volume_Å3_per_atom": 26.36, "magnetic_order": "ferromagnetic", "kind_of_order_is_decided_in_this_method": true, "net_moment_μB_per_formula_unit": 53.64, "dimensions_of_bonding": 3, "is_polar": true, "nearest_neighbours_Å": {"Gd–Rh": 2.8}, "neighbours": {"Gd1": "3 Rh at 2.88 Å and 9 Gd (3 at 3.51, 3 at 3.69 and 3 at 3.75 Å)", "Gd2": "4 Rh (2 at 2.86, 1 at 2.97 and 1 at 3.61 Å) and 11 Gd at 3.62 to 3.82 Å", "Gd3": "4 Rh (2 at 2.80 and 2 at 3.51 Å, the nearest two 100° apart) and 10 Gd at 3.39 to 3.79 Å", "Rh": "9 Gd (6 at 2.80 to 2.97 and 3 at 3.51 to 3.61 Å)"}, "lowest_mixture_of_other_formulas": [{"formula": "Gd5Rh2", "space_group": "C2/c", "share_of_atoms": 0.875, "formation_energy_eV_per_atom": -0.529, "structure_is_from": "OQMD"}, {"formula": "Gd3Rh2", "space_group": "R-3", "share_of_atoms": 0.125, "formation_energy_eV_per_atom": -0.69, "structure_is_by_analogy": true}], "energy_above_that_mixture_meV_per_atom": -11}, "notes_on_the_results": {"notes": ["The relaxed crystal is itself among the listed phases, one built by analogy with a form of Sm₇Rh₃."]}, "run_times": {"relaxation_and_ground_state": ["r²SCAN single point (20 atoms, 36 k-points, spin-polarised): 50 s on 4 vCPUs (AMD EPYC).", "r²SCAN single point, 11 runs (20 atoms, spin-polarised): from 29 s (112 k-points, light settings) to 3.0 min (168 k-points) on 16 vCPUs (AMD EPYC), summing to 11 min.", "r²SCAN relaxation, 2 runs (20 atoms, 96 k-points, spin-polarised): 64 s (5 steps) and 4.0 min (6 steps) on 16 vCPUs (AMD EPYC).", "r²SCAN single point with band energies (20 atoms, 200 k-points, bands at 72 k-points, spin-polarised): 2.3 min on 16 vCPUs (AMD EPYC).", "Together these used 5.0 vCPU-hours."]}}